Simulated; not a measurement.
{"formula": "AmAt3", "space_group": "R-3", "property": "band gap", "method": {"name": "HSE06, without phonons or spin–orbit coupling", "program": "our DFT code"}, "notes": ["HSE06 exaggerates a metal's splitting of the spins, and can make a half-metal of one that really has no such gap, or no moments.", "The calculation keeps the crystal's symmetry, so it could miss a gap that needs orbitals or charges to order, or atoms to pair.", "The remaining notes are on the crystal's structure and ground state.", "Nearly all the compounds of Am and At from which the hull is built are copies of like elements' compounds, so a missing competing phase is likelier than usual.", "Spin–orbit coupling, left out unless a result names it, is strong in At. In our r²SCAN tests it raised four astatides' formation energies by 0.2 eV per At atom, lowered KAtF₄'s by as much, and narrowed the astatides' gaps by up to 0.9 eV.", "A partly filled 5f shell has several states in r²SCAN, and a calculation can end in one that is up to 0.1 eV per atom above the lowest, with another gap and another ranking of the magnetic orders. In our tests, r²SCAN's volumes for metals with moments on americium ran from 4 to 15% too large. In our tests against measurement, r²SCAN bound trivalent americium too weakly, by about 0.8 eV for each Am atom, and tetravalent by 0.4. So it can make americium divalent where it really isn't.", "The ground state's moments on americium are the spins alone, without the orbital moments that spin–orbit coupling brings. In trivalent americium, the usual kind, the orbital moment cancels the spin, so americium may really have no moment.", "DFT can miss strong correlation in the 5f bands of americium, so the real states at the Fermi level may be quite different.", "r²SCAN+rVV10 can give a metal moments that are too large, or that the real one lacks, and can choose the wrong order."], "caution": "Some of these results are doubtful; see the notes after them.", "structure": {"cell": {"a": 7.704, "c": 21.676}, "sites": [["Am", "6c", 0, 0, 0.1661], ["At", "18f", 0.0015, 0.3396, 0.4117]], "relaxed_in": "r²SCAN+rVV10", "starting_structure": "a guess, made by putting other elements into another crystal's structure, with its cell estimated from like compounds, by learned potentials and a fit to DFT's volumes"}, "values": {"band_gap_eV": 0.0, "gap_of_one_spin_eV": 4.24}, "ground_state": {"method": "r²SCAN+rVV10", "program": "our DFT code", "energy_above_hull_meV_per_atom": 25, "band_gap_eV": 0.0, "band_gap_with_spin_orbit_eV": 0.0, "magnetic_order": "ferromagnetic"}, "repeats": [{"of": "relaxation and ground state", "report": ["VASP relaxed AmAt₃ again in r²SCAN+rVV10, from our DFT code's structure but with its own starting spins, with VASP's own PAW files and energies of the elements. Our DFT code's values are in brackets.", "It has space group R-3, with a = 7.692 Å (7.704 Å), c = 21.758 Å (21.676 Å), and no atom shifted by more than 0.013 Å within the cell.", "Formation energy: −1.094 eV per atom (−1.078).", "Volume: 46.45 Å³ per atom (46.42).", "Gap in HSE06: 0.00 eV (0.00).", "Gap in r²SCAN+rVV10: 0.00 eV (0.00).", "Net moment: 6.00 μB per formula unit (6.00).", "Largest site moment: 6.18 μB (6.24).", "Magnetism: ferromagnetic, with a net moment of 6.00 μB per formula unit (μ₀M = 0.376 T). The moments within atomic spheres, whose radii are about 0.4 of each atom's shortest bond and so grow with it, are Am 6.18, At −0.12 μB.", "This is the lowest state found from eight collinear starts. On the structure relaxed from parallel spins, rougher runs with fewer k-points give the states these energies in meV per Am, by the share of Am–Am pairs that are opposed: parallel, 0; none at 4.44 Å and all at 7.23 Å, +11.4; 1/3 at 4.44 Å and none at 7.23 Å, +30; 1/3 at 4.44 Å and all at 7.23 Å, +32; all at 4.44 Å and none at 7.23 Å, +154. With each relaxed and with the full k-points, the best other state lies 9.5 meV per Am higher. The list leaves out further states, from +78 up.", "For the gap, VASP ran HSE06 on a coarse k-mesh. Its gap is corrected by the change in our DFT code's from that mesh to the ground state's, which is +0.25 eV."], "run_times": {"this_calculation": ["Our DFT code, HSE06 single point with band energies (8 atoms, 4 k-points, bands at 3 k-points, spin-polarised): 2.5 min on 16 vCPUs (Intel Xeon)."]}}], "notes_on_the_results": {"notes": ["It is a half-metal in HSE06: the minority spin has a gap of 4.24 eV, with the Fermi level about 0.5 eV above the gap's lower edge.", "In r²SCAN+rVV10 it is a half-metal too.", "The remaining notes are on the crystal's structure and ground state.", "The crystal lies 25 meV per atom above another structure of this formula, one built by analogy with a form of PuI₃, in space group Cmcm.", "Spin–orbit coupling takes the ground state's density of states at the Fermi level from 0.72 to 1.18 per eV per atom. So large a change may come from a sharp peak, and is then unreliable."], "on_the_method": {"known_error": "In our tests HSE06 and r²SCAN disagreed on which magnets are half-metals, as on Co₂MnSi and Co₂FeSi, and we have no test of one spin's gap against measurement."}}, "run_times": {"this_property": ["Our DFT code, HSE06 single point with band energies (8 atoms, 50 k-points, bands at 5 k-points, spin-polarised): 9.2 min on 16 vCPUs (Intel Xeon).", "Our DFT code, HSE06 single point with band energies (8 atoms, 50 k-points, bands at 5 k-points, spin-polarised): 4.9 min on 32 vCPUs (Intel Xeon).", "Our DFT code, PBEsol+U single point, 3 runs (8 atoms, 2×2×2 k-mesh, spin-polarised): 13 to 18 s each on 4 vCPUs (Intel Xeon), summing to 45 s.", "Our DFT code, PBEsol+U search for the lowest filling of the orbitals (8 atoms, 2×2×2 k-mesh, spin-polarised, light settings): 13 s on 4 vCPUs (Intel Xeon).", "Together these used 5.1 vCPU-hours."]}}